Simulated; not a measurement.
{"formula": "Y2PdAl8", "space_group": "P4/mmm", "property": "surface energy and work function", "of": {"face": "(1 0 0)", "terminations": ["Y2PdAl3, with 5 Al at 2.14 Å beneath it as cut", "5 Al, with Y2PdAl3 at 2.14 Å beneath it as cut"]}, "method": {"name": "r²SCAN on a slab", "program": "dft", "known_error": "In our r²SCAN tests, work functions were 0.2 eV too low on average and up to 0.7 (37 faces of 16 crystals), and five elements' mean surface energies within 21% of measurement; compounds' are untested."}, "notes": ["The surface stress is rough: in our test on one face of a metal, it went from 0.8 to 1.9 N/m with the mesh and the thickness.", "The cut breaks 21.0 Al–Al (2.93 to 3.06 Å), 16.8 Y–Al (2.99 to 3.03 Å) and 4.2 Pd–Al (2.55 Å) bonds per nm², for the two new faces together.", "The slab's two sides differ, so its energy and stress are their means, and any pair of numbers is in the order of the terminations.", "The slab is bare and stoichiometric. A learned potential (PET-OMat) chose its cut and starting positions, from which r²SCAN relaxed it, with its middle held. A reconstruction may have been missed, and no other thickness was tried."], "caution": "Some of these results are doubtful; see the notes after them.", "values": {"mean_surface_energy_J_per_m2": 1.28, "work_function_eV": [3.62, 4.46], "mean_tensile_surface_stress_averaged_over_directions_N_per_m": 1.5, "outer_atoms_move_out_from_slab_middle_A": [{"Y": 0.1, "Pd": -0.12, "Al": {"least": -0.32, "greatest": -0.03}}, {"Al": {"least": 0.08, "greatest": 0.22}}]}, "structure": {"cell": {"a": 4.285, "c": 11.123}, "sites": [["Y", "2g", 0, 0, 0.3115], ["Pd", "1a", 0, 0, 0], ["Al", "2e", 0, 0.5, 0.5], ["Al", "2h", 0.5, 0.5, 0.3034], ["Al", "4i", 0, 0.5, 0.1243]], "relaxed_in": "r²SCAN", "starting_structure": "a calculated one from the Alexandria database", "slab": {"atoms": 66, "thickness_A": 12.9, "surface_cell": {"a": 8.57, "b": 11.12, "gamma": 90.0}}}, "ground_state": {"method": "r²SCAN", "program": "dft", "energy_above_hull_meV_per_atom": 33, "magnetic_order": "none"}, "notes_on_the_results": {"notes": ["Relaxing forms new Al–Al bonds of 2.74 Å in place of severed ones, and doubles the face's cell.", "It moves Al atoms by up to 1.8 Å, so the values are of a face that has rearranged, and may no longer end as it was cut."]}, "run_times": {"this_property": ["The learned potential PET-OMat, first guess at the structure, which DFT may not use (11 atoms): 10 s on 4 vCPUs (AMD EPYC).", "The learned potential PET-OMat, screening and relaxations of candidate slabs, 3 runs (at most 112 atoms): from 43 s (1 face) to 4.9 min (13 faces) on 16 vCPUs, summing to 6.3 min.", "r²SCAN relaxation in a fixed cell, 4 runs (cell with vacuum): from 9 s (11 atoms, 81 k-points, 4 steps) to 68 s (66 atoms, 20 k-points, 6 steps) on 16 vCPUs (AMD EPYC), summing to 2.5 min.", "r²SCAN single point, 7 runs: from 7 s (11 atoms, 1,014 k-points) to 53 s (55 atoms, 36 k-points, cell with vacuum) on 16 vCPUs (AMD EPYC), summing to 3.1 min.", "r²SCAN single point (11 atoms, 169 k-points, cell with vacuum): 17 s on 4 vCPUs (AMD EPYC).", "Together these used 3.2 vCPU-hours.", "These runs were for 4 cuts of its faces together."]}}